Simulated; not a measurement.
{"formula": "NaSrInI4", "space_group": "Imma", "property": "electric field gradients and quadrupole couplings", "method": {"name": "r²SCAN+rVV10", "program": "dft", "known_error": "In our tests on 74 crystals, 83 quadrupole couplings of various elements lay typically 10% from the measured ones, and within 25% four times in five, though small ones can be far off."}, "notes": ["The gradients are for atoms at rest. Vzz is the tensor's principal value of largest size. A coupling is the size of eQVzz/h, for the isotope's tabulated quadrupole moment Q (Stone, IAEA, INDC(NDS)-0833, 2021). A site's number counts its element's sites in the structure's order.", "Spin–orbit coupling is left out, which can move the gradients at and beside In and I. In our tests it moved some heavy elements' by next to nothing, and Bi's in Bi₂Se₃ by over half.", "The remaining notes are on the crystal's structure and ground state.", "The gap of a halide in r²SCAN+rVV10 is typically 25 to 35% too narrow, by our tests."], "caution": "Some of these results are doubtful; see the notes after them.", "values": {"sites": {"Na": {"Vzz_1e21_V_per_m2": 0.53, "asymmetry": 0.95, "isotope": "23Na", "quadrupole_coupling_size_MHz": 1.34, "highest_NQR_line_MHz": 0.763}, "Sr": {"Vzz_1e21_V_per_m2": 4.09, "asymmetry": 0.55, "isotope": "87Sr", "quadrupole_coupling_size_MHz": 30.2, "highest_NQR_line_MHz": 4.9}, "In": {"Vzz_1e21_V_per_m2": 4.63, "asymmetry": 0.3, "isotope": "115In", "quadrupole_coupling_size_MHz": 86.5, "highest_NQR_line_MHz": 14.3}, "I1": {"Vzz_1e21_V_per_m2": 3.6, "asymmetry": 0.33, "Vzz_axis": "towards a neighbouring Sr", "isotope": "127I", "quadrupole_coupling_size_MHz": 59.9, "highest_NQR_line_MHz": 17.6}, "I2": {"Vzz_1e21_V_per_m2": -5.07, "asymmetry": 0.47, "Vzz_axis": "towards a neighbouring Na", "isotope": "127I", "quadrupole_coupling_size_MHz": 84.4, "highest_NQR_line_MHz": 24.3}}}, "structure": {"cell": {"a": 10.713, "b": 10.365, "c": 10.425}, "sites": [["Na", "4c", 0.25, 0.25, 0.25], ["Sr", "4a", 0, 0, 0], ["In", "4e", 0, 0.25, 0.593], ["I", "8h", 0, 0.0594, 0.3025], ["I", "8i", 0.1898, 0.25, -0.0446]], "relaxed_in": "r²SCAN+rVV10", "starting_structure": "a calculated one from the Alexandria database"}, "ground_state": {"method": "r²SCAN+rVV10", "program": "dft", "energy_above_hull_meV_per_atom": 61, "magnetic_order": "none"}, "notes_on_the_results": {"notes": ["By Löwdin's projections, I1's p orbital along the axis of Vzz holds 1.78 electrons, and the two across it 1.83 each on average; I2's p orbital along the axis of Vzz holds 1.84 electrons, and the two across it 1.78 each on average. These counts move charge from anions to cations, so they compare only between sites with like neighbours, and to about 0.03 electron. In our tests an imbalance of under 0.2 electron followed the gradient poorly.", "Where the asymmetry is near 1, Vzz's sign and axis say little.", "The remaining notes are on the crystal's structure and ground state.", "The crystal's relaxation moved far from the starting structure."]}, "run_times": {"this_property": ["r²SCAN+rVV10 single point with electric field gradients (14 atoms, 72 k-points): 78 s on 4 vCPUs (Intel Xeon).", "r²SCAN+rVV10 single point (14 atoms, 72 k-points): 64 s on 4 vCPUs (Intel Xeon).", "Together these used 9.5 vCPU-minutes."]}}